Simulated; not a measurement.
{"formula": "Ca4Nb2O9", "space_group": "P2_1/c", "property": "point defect", "of": {"defect": "La on Ca's site", "site": ["Ca", "4e", 0.2865, 0.5022, 0.7705]}, "method": {"name": "r²SCAN supercell at one k-point, searched from several starting structures in PBEsol, corrected for its size, and set against HSE06's band edges", "program": "VASP 6.6.1, with our DFT code for the band edges and the permittivity, and pydefect 0.10.1 for the correction", "known_error": "Twenty donors' levels were 0.15 eV from measured ones on average, but the seven deeper than 0.1 eV were 0.4 off and the worst 1.4; formation energies were 0.5 eV off for Schottky and Frenkel pairs, nearly all in halides, and a like calculation of neutral oxygen vacancies was 0.8 eV off."}, "notes": ["Charges from +1 to −1 were calculated, in a supercell of 120 atoms whose images lie 11.0 Å apart. There, at one mean-value k-point, away from Γ, VASP relaxed ten defect structures with PBEsol, and then, with r²SCAN, the best at each charge that the defect held. A relaxation stops, often at its first step in the second functional, once it is predicted to gain under 4 meV more in the first or 8 meV in the second, and that gain is counted. One that runs out of steps may have up to 50 meV left. The size correction (after Kumagai and Oba) uses a static permittivity of 21 to 51 by axis. Of three sites it is on the one that is lowest at a charge of +1, by 0.14 and 0.83 eV in PBEsol. Its other charges were started only there, and on another site its levels may differ. Of the five sites that Ca has, only three were calculated.", "Only the nearest neighbours are listed, so longer bonds may be left out. In such a compound of Nb, HSE06's gap may be too wide as well as too narrow, and the levels' depths err with it. The edges' error also passes into the formation energies of charged states, and of those with a shallow or localised carrier.", "The remaining notes are on the crystal's structure and ground state.", "In a wide-gap oxide of Ti, V, Nb, Ta, Mo or W, the gap in r²SCAN is typically 0 to 15% below the measured edge of absorption, by our tests."], "caution": "Some of these results are doubtful; see the notes after them.", "structure": {"cell": {"a": 9.82, "b": 5.522, "c": 17.049, "beta": 123.98}, "sites": [["Ca", "2a", 0, 0, 0], ["Ca", "2d", 0.5, 0, 0.5], ["Ca", "4e", 0.0449, 0.0204, 0.3917], ["Ca", "4e", 0.2865, 0.5022, 0.7705], ["Ca", "4e", 0.3776, 0.0165, 0.0738], ["Nb", "4e", 0.1768, 0.5103, 0.3371], ["Nb", "4e", 0.3301, 0.5082, 0.1621], ["O", "4e", 0.0474, 0.7005, 0.7502], ["O", "4e", 0.1244, 0.616, 0.4246], ["O", "4e", 0.1714, 0.1699, 0.5515], ["O", "4e", 0.1995, 0.7019, 0.6291], ["O", "4e", 0.2232, 0.0926, 0.7342], ["O", "4e", 0.2636, 0.2096, 0.4026], ["O", "4e", 0.3798, 0.6778, 0.3989], ["O", "4e", 0.4435, 0.6183, 0.1066], ["O", "4e", 0.479, 0.2133, 0.2175]], "relaxed_in": "r²SCAN", "starting_structure": "a calculated one from the Materials Project"}, "values": {"host_band_gap_eV": 4.95, "stable_charges": [1, 0], "further_charges_may_be_stable": true, "transition_levels": [{"charges": "+1/0", "above_valence_band_eV": 4.32, "below_conduction_band_eV": 0.63, "kind": "electron localised at the defect"}], "formation_energy_with_fermi_level_at_valence_band_top_eV": {"+1": -4.01, "0": 0.32}, "formation_energy_with_fermi_level_in_mid_gap_eV": -1.53, "growth_for_these_energies": {"favours_the_defect": "most", "chemical_potentials_from_elements_at_0_K_eV": {"La": -2.88, "Ca": -2.19}, "in_equilibrium_with": ["solid CaNb₂O₄ from the Materials Project", "solid La₃NbO₇ from the Materials Project", "solid Ca₂LaNbO₆ (structure by analogy)"]}, "unpaired_electrons": {"+1": 0, "0": 1}, "capture_of_a_carrier": {"charge_before": 0, "captures": "hole", "zero_phonon_line_eV": 4.32, "relaxation_energy_eV": 0.84, "mean_phonon_energy_meV": 80, "huang_rhys_factor": 10.6, "classical_barrier_to_nonradiative_capture_eV": 3.59, "emission_peak_if_radiative_eV": 3.48, "emission_width_at_300_K_eV": 0.64}}, "ground_state": {"method": "r²SCAN", "program": "our DFT code", "energy_above_hull_meV_per_atom": 0, "magnetic_order": "none"}, "notes_on_the_results": {"notes": ["Aligned by the mean electrostatic potential, HSE06's valence-band top lies 0.73 eV below r²SCAN's, and its conduction-band bottom 0.36 eV above r²SCAN's, whose gap is 3.86 eV with the supercell's settings. Unless it is said below, a deep level stays put while those edges move, so its depth changes by that edge's shift.", "At the level (+1/0) the electron is localised on a single Nb (one with 6 O neighbours). Its energy is taken from the orbital that it fills, in the distorted cell with that orbital empty, since r²SCAN would spread it out, and moves with the conduction-band bottom from r²SCAN to HSE06. It isn't known whether the defect can turn negative, since no starting structure put a second electron into the first one's distortion.", "At a charge of +1, it has 8 O at 2.37 to 2.71 Å, where Ca had 8 O at 2.33 to 2.78 Å. At a charge of 0 the defect has the localised electron. 65% of its orbital is on one Nb. The Nb's 6 bonds to O, of 1.92 to 2.20 Å, lengthen by between 0.02 and 0.08 Å.", "At a charge of 0 the defect can capture a hole from the valence-band top, which frees 4.32 eV. The atoms then move, by 1.5 amu^½ Å in mass-weighted distance, and give 0.84 eV to phonons, so the emission peaks at 3.48 eV. Of that relaxation, 0.32 eV is the correction for the cell's size, mostly for the ions' polarisation beyond it. The motion and its forces are only those within the cell. By the forces that set off that motion, the phonons' mean energy is 80 meV, and so the Huang–Rhys factor is 11. That makes the band 0.61 eV wide at half its height in the cold, and 0.64 eV at 300 K. The two states' parabolas cross 3.6 eV up, which is the classical barrier to capture without light. Any error in HSE06's gap passes into these energies. Stiff modes rule the phonons' mean energy, so the Huang–Rhys factor is a lower bound. The hole is taken from its band's edge, though by this method it first traps itself in this crystal, by 1.05 eV, which would lower the zero-phonon line by as much. In our tests in GaN, this method's emission peaks were 0.15 to 0.9 eV too low.", "Where La has a partly filled d or f shell, its levels are less sure, since r²SCAN misplaces such a shell. At a charge of −1 the extra electrons spread widely from each of the search's usual starting structures that settled in PBEsol, whose conduction band lies too low. So four distorted starting structures were relaxed again at a k-point where that band lies 0.09 eV higher. None gave a settled structure with those electrons localised in the gap. A DX centre isn't ruled out.", "By this method an electron also traps itself in the perfect crystal, by 0.40 eV, so no more than the rest of its depth binds it to the defect.", "O₂ is taken as no richer than at 1000 K and 1 bar, and all else is at 0 K. With the Fermi level less than 4.01 eV above the valence-band top its energy is below zero, so it would form until it had pushed the Fermi level back."]}, "run_times": {"this_property": ["Our DFT code, r²SCAN single point (60 atoms, 16 k-points): 16 s on 16 vCPUs (AMD EPYC).", "Our DFT code, HSE06 single point with band energies (60 atoms, 8 k-points, bands at 4 k-points): 5.8 min on 32 vCPUs (AMD EPYC).", "Our DFT code, r²SCAN single point with band energies (60 atoms, 30 k-points, bands at 4 k-points): 19 s on 16 vCPUs (AMD EPYC).", "Our DFT code, r²SCAN DFPT Γ-point phonons, permittivity and Born charges with their ground state (60 atoms, 16 k-points, further k-points of its own for the field's response): 6.7 min on 16 vCPUs (AMD EPYC).", "pydefect, finite-size charge corrections, 18 runs: 2 to 6 s each on 4 vCPUs, summing to 57 s.", "Its runs, timed or not, include those on the perfect crystal, and any on an element, but not those behind its hull of competing phases."]}}